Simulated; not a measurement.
{"formula": "Mg2Ga9Al", "space_group": "P4/mmm", "property": "relaxed structure and formation energy", "method": {"name": "r²SCAN", "program": "dft", "known_error": "On alloys and other crystals with few anions or none in our tests, it missed measured formation enthalpies by 0.05 eV per atom and volumes by 1.5% on average. Its competing phases and elements may have used any of our builds. Put on one zero, their energies agreed within 0.13 meV per atom in nine of ten, but about one magnetic run in fifty ended in another state."}, "notes": ["A learned potential took the relaxation's first steps, and DFT finished it. No distortion of lower symmetry was looked for, except any that an order of spins or orbitals brings, so the crystal may be unstable against one.", "The hull is built from a list of measured and predicted phases of these elements, in the same method. Most of those were relaxed by a learned potential and then loosely by DFT, which in a few left the potential's cell as it was.", "The states at the Fermi level are averaged over about 0.1 eV.", "A label such as Ga1 counts that element's sites, in the structure's order.", "The formation energy is relative to hcp Mg, α-Ga and fcc Al.", "Our list of phases has no other structure of this formula, so none was compared."], "structure": {"cell": {"a": 4.143, "c": 12.319}, "sites": [["Mg", "2g", 0, 0, 0.3323], ["Ga", "1c", 0.5, 0.5, 0], ["Ga", "2e", 0, 0.5, 0.5], ["Ga", "2h", 0.5, 0.5, 0.3332], ["Ga", "4i", 0, 0.5, 0.162], ["Al", "1a", 0, 0, 0]], "relaxed_in": "r²SCAN", "before_relaxation": {"source": "a calculated one from the Alexandria database", "space_group": "P4/mmm", "cell": {"a": 4.174, "c": 12.62}, "sites": [["Mg", "2g", 0, 0, 0.3311], ["Ga", "1c", 0.5, 0.5, 0], ["Ga", "2e", 0, 0.5, 0.5], ["Ga", "2h", 0.5, 0.5, 0.3325], ["Ga", "4i", 0, 0.5, 0.1602], ["Al", "1a", 0, 0, 0]]}}, "values": {"formation_energy_eV_per_atom": 0.015, "energy_above_hull_meV_per_atom": 95, "cohesive_energy_eV_per_atom": 2.7, "band_gap_eV": 0.0, "states_at_fermi_level_per_eV_per_atom": 0.34, "unenhanced_sommerfeld_coefficient_mJ_per_K2_per_mol_of_atoms": 0.81, "density_g_per_cm3": 5.52, "volume_Å3_per_atom": 17.62, "magnetic_order": "none", "dimensions_of_bonding": 3, "is_polar": false, "nearest_neighbours_Å": {"Ga–Al": 2.88, "Ga–Ga": 2.88, "Mg–Ga": 2.93}, "neighbours": {"Mg": "12 Ga (8 at 2.93 and 4 at 2.95 Å) [cuboctahedron]", "Ga1": "8 Ga at 2.88 Å and 4 Al at 2.93 Å [cuboctahedron]", "Ga2": "8 Ga (4 at 2.92 and 4 at 2.93 Å) and 4 Mg at 2.93 Å [cuboctahedron]", "Ga3": "8 Ga (4 at 2.92 and 4 at 2.96 Å) and 4 Mg at 2.93 Å [cuboctahedron]", "Ga4": "8 Ga (2 at 2.88, 4 at 2.93 and 2 at 2.96 Å), 2 Al at 2.88 Å and 2 Mg at 2.95 Å [cuboctahedron]", "Al": "12 Ga (8 at 2.88 and 4 at 2.93 Å) [cuboctahedron]"}, "lowest_mixture_of_other_formulas": [{"formula": "Mg2Ga5", "space_group": "I4/mmm", "share_of_atoms": 0.583, "formation_energy_eV_per_atom": -0.137, "structure_is_from": "the Materials Project"}, {"formula": "Ga", "share_of_atoms": 0.333}, {"formula": "Al", "share_of_atoms": 0.083}], "energy_above_that_mixture_meV_per_atom": 95}, "notes_on_the_results": {"notes": ["The relaxed crystal is itself among the listed phases, one from Alexandria.", "No moments survive from a start with parallel spins."]}, "run_times": {"relaxation_and_ground_state": ["The learned potential PET-MAD, first guess at the structure, which DFT may not use (12 atoms): 9 s on 4 vCPUs (AMD EPYC).", "r²SCAN single point, 4 runs (12 atoms): from 9 s (144 k-points, light settings) to 20 s (432 k-points) on 4 vCPUs (AMD EPYC), summing to 61 s.", "r²SCAN relaxation, 2 runs (12 atoms): 13 s (243 k-points, 7 steps) and 13 s (432 k-points, 5 steps) on 16 vCPUs (AMD EPYC).", "r²SCAN single point with band energies (12 atoms, 196 k-points, bands at 121 k-points): 11 s on 16 vCPUs (AMD EPYC).", "Together these used 15 vCPU-minutes."]}}